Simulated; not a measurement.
{"formula": "CdSnSbAs", "space_group": "Cc", "property": "lattice thermal conductivity", "of": {"temperature_K": 600}, "method": {"name": "the phonons' Boltzmann equation with three-phonon, four-phonon and isotope scattering but none by electrons, and wave-like tunnelling between branches, on forces from r²SCAN+rVV10", "program": "The DFT code, phono3py 4.13 and FourPhonon 1.3, with our own scripts for the force constants", "known_error": "In our test of r²SCAN near 300 K on 7 crystals with such strongly damped phonons, it was typically a factor of 1.4 from the measured value, and mostly too low. None of those was a metal or a magnet, or held hydrogen."}, "notes": ["Sb and As are ordered here on sites with like surroundings, over which a real sample may mix them at random. The conductivity is the ordered model's. Scattering by disorder is left out, so the disordered alloy's may be several times lower, above all where it mixes unlike masses.", "The conductivity is a mean over directions, for the perfect lattice as it is at 0 K, whether or not that survives to this temperature.", "The force constants were fitted to the forces in 178 randomly displaced supercells, without the long-range forces of Born charges, which need a gap.", "The strongest bonds set the cubic forces' share, which says little of a loosely held atom.", "The carriers' medians are weighted by the heat that each mode carries, and that of the free path needn't be the product of the other two. These medians follow whichever modes still carry the heat, so more scattering can raise them.", "Branches are counted from the lowest at each wavevector.", "The phonons' mesh has 1,458 wavevectors, and a listed mode's share of the heat is that of all its equivalent wavevectors together. The modes nearest Γ also stand for the longer waves that the mesh misses, so their shares, and those of the lowest frequencies, depend on the mesh. The four-phonon rates are sampled at random, so the lifetime and share of a mode that is scattered mostly that way can be far off.", "Tunnelling between branches is in the conductivity, and is left out of the shares of the heat and of the medians.", "The grains' walls are taken to scatter every phonon. The values by axis within one grain have the bulk crystal's tunnelling.", "The heat capacity and the diffusivity too are the vibrations' alone.", "The supercells' electrons are smeared by 0.2 eV, which weakens any anomaly that comes from the Fermi surface.", "Wavevectors q are in the reciprocal axes of the conventional cell. After ≡ comes the shortest equivalent one.", "The values leave out spin–orbit coupling."], "caution": "Some of these results are doubtful; see the notes after them.", "values": {"conductivity_W_per_m_K": 2.2, "conductivity_by_axis_W_per_m_K": {"a": 2.2, "b": 2.0, "c": 2.2}, "principal_conductivities_W_per_m_K": [2.0, 2.2, 2.4], "isotopically_pure_conductivity_W_per_m_K": 2.2, "conductivity_in_100_nm_grains_W_per_m_K": 1.3, "conductivity_by_axis_within_one_100_nm_grain_W_per_m_K": {"a": 1.3, "b": 1.2, "c": 1.2}, "frequency_below_which_heat_is_carried_in_100_nm_grains_cm-1": {"50%": 34, "90%": 96}, "percent_of_heat_by_the_lowest_three_branches_in_100_nm_grains": 56, "lattice_thermal_diffusivity_mm2_per_s": 1.7, "isochoric_heat_capacity_MJ_per_m3_K": 1.32, "heat_carriers": {"median_free_path_nm": 82, "median_speed_km_per_s": 1.9, "median_lifetime_ps": 42, "percent_of_heat_capacity_that_carries_half_the_heat": 0.42}, "frequency_below_which_heat_is_carried_cm-1": {"50%": 24, "90%": 78}, "percent_of_heat_by_frequency_cm-1": {"0 to 20": 36, "20 to 30": 29, "30 to 40": 10, "40 to 50": 6, "50 to 60": 5, "60 to 70": 3, "70 to 80": 2, "80 to 90": 3, "90 to 100": 2, "over 100": 5}, "percent_of_heat_by_branch": {"1": 28, "2": 27, "3": 20, "4": 2, "5": 3, "6": 3, "7 to 24": 17}, "modes_that_carry_the_most_heat": [{"branch": 3, "at": "q = (1/9, 1/9, 0)", "equivalent_wavevectors": 4, "frequency_cm-1": 24, "speed_km_per_s": 3.6, "lifetime_ps": 58, "percent_of_heat": 2.6}, {"branch": 3, "at": "q = (1/9, 1/9, −1/9)", "equivalent_wavevectors": 4, "frequency_cm-1": 24, "speed_km_per_s": 3.6, "lifetime_ps": 56, "percent_of_heat": 2.5}, {"branch": 3, "at": "q = (0, 0, 1/9)", "equivalent_wavevectors": 2, "frequency_cm-1": 21, "speed_km_per_s": 3.4, "lifetime_ps": 97, "percent_of_heat": 2.4}, {"branch": 3, "at": "q = (1/9, 0, 0)", "equivalent_wavevectors": 2, "frequency_cm-1": 20, "speed_km_per_s": 3.9, "lifetime_ps": 74, "percent_of_heat": 2.4}, {"branch": 3, "at": "q = (0, 1/9, 0)", "equivalent_wavevectors": 2, "frequency_cm-1": 16, "speed_km_per_s": 3.8, "lifetime_ps": 98, "percent_of_heat": 2.4}, {"branch": 3, "at": "q = (1/9, 0, −1/9)", "equivalent_wavevectors": 2, "frequency_cm-1": 20, "speed_km_per_s": 3.9, "lifetime_ps": 72, "percent_of_heat": 2.3}, {"branch": 1, "at": "q = (1/9, 1/9, 0)", "equivalent_wavevectors": 4, "frequency_cm-1": 11, "speed_km_per_s": 2.1, "lifetime_ps": 140, "percent_of_heat": 2.2}, {"branch": 1, "at": "q = (1/9, 1/9, −1/9)", "equivalent_wavevectors": 4, "frequency_cm-1": 11, "speed_km_per_s": 2.1, "lifetime_ps": 130, "percent_of_heat": 1.9}], "heat_capacity_weighted_anharmonic_linewidth_percent_of_frequency": 4.3, "cubic_forces_at_classical_thermal_displacements_percent_of_harmonic": 27, "four_phonon_percent_of_heat_carrying_phonons_scattering": 28, "tunnelling_percent_of_conductivity": 5}, "structure": {"cell": {"a": 8.949, "b": 8.951, "c": 7.598, "beta": 125.32}, "sites": [["Cd", "4a", 0, 0.1382, 0], ["Sn", "4a", 0.0237, 0.3849, 0.5001], ["Sb", "4a", 0.1389, 0.1237, 0.7504], ["As", "4a", 0.1379, 0.3771, 0.2497]], "relaxed_in": "r²SCAN+rVV10", "starting_structure": "a calculated one from the Open Quantum Materials Database"}, "ground_state": {"method": "r²SCAN+rVV10", "program": "dft", "energy_above_hull_meV_per_atom": 9, "magnetic_order": "none"}, "notes_on_the_results": {"notes": ["The direction of the lowest principal value lies along b.", "In r²SCAN+rVV10 the crystal has no gap, or one of under 0.1 eV. Heat that electrons carry, which is most of a good metal's, is left out, and so is their scattering of phonons. In our test, InAs, InSb and black phosphorus, whose calculated gaps are under 0.1 eV, came within 13% of their measured conductivities. Cu, TiC and θ-TaN came within 15% of the lattice's part in published calculations that have that scattering, but W was 4 times as high. Al was about 2 to 3.5 times as high as published even without it. TiN, HfN, TaC and NbC, which were checked for their high values, were 4 to 9 times as high as published lattice parts.", "The conductivity would be 43% higher without four-phonon scattering, and 1% lower in the relaxation-time approximation.", "Our own correction for the longest sound waves, which phono3py's mesh samples poorly, gives 15% of the conductivity.", "Tunnelling isn't calculated again for the mean values without four-phonon scattering, with one isotope of each element and in grains, but is held at 0.11 W/(m K).", "By the fitted force constants, the lowest optical mode at Γ is 36 cm⁻¹, with 50% of its kinetic energy on Cd, 26% on Sb, 13% on Sn and 11% on As; and the lowest mode of the waves that double the cell, at the zone-boundary point q = (1, 0, 0) ≡ (0, 1, 0), is 31 cm⁻¹, with 45% of its kinetic energy on Cd, 34% on Sb and 13% on Sn. Under 40 cm⁻¹ the fit can be off by tens of cm⁻¹, and can hide a weak instability.", "At 600 K its phonons are strongly damped. Heat then also shifts their frequencies, which is left out, and can change the value by a third or more.", "A separate calculation of its harmonic spectrum, by frozen waves, found no imaginary mode at its own wavevectors.", "The remaining notes are on the crystal's structure and ground state.", "The ground state's bands, in r²SCAN+rVV10, touch or overlap only slightly, and that functional can close a real gap."]}, "run_times": {"this_property": ["Drawing of randomly displaced supercells: 2 s on 4 vCPUs (AMD EPYC).", "r²SCAN+rVV10 single point, 182 runs: from 16 s (24 atoms, 24 k-points) to 96 s (40 atoms, 60 k-points) on 16 vCPUs (AMD EPYC), summing to 99 min.", "phono3py and FourPhonon, phonon Boltzmann transport with three-phonon scattering and randomly sampled four-phonon processes, after a fit of force constants to given forces (8 atoms, 1,458 three-phonon q-points): 5.2 min on 16 vCPUs (AMD EPYC).", "Together these used 28 vCPU-hours."]}}